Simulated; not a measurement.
{"formula": "Tl2AuTaS4", "space_group": "Fddd", "property": "Bader charges", "method": {"name": "r²SCAN+rVV10, with Bader's analysis of the density", "program": "our DFT code", "known_error": "In our tests on over 100 crystals, our DFT code's and VASP's mean charges of an element differed by 0.01 e in the median, and by about 0.3 e at most, in perchlorates, where our DFT code's match a calculation with all the electrons."}, "notes": ["A Bader charge is not an oxidation state: in a salt it's usually smaller, and in an alloy it also counts how the atoms share the space.", "Our own script averages the atoms' charges, and gives any maximum of the density on a bond between two like atoms of a non-metal or metalloid to those atoms.", "The values leave out spin–orbit coupling.", "The remaining notes are on the crystal's structure and ground state.", "The gap in r²SCAN+rVV10 is typically 20 to 30% too narrow, by our tests.", "With spin–orbit coupling a gap in r²SCAN+rVV10 is usually too narrow, so it needn't be nearer the real one than the gap without."], "structure": {"origin_choice": 2, "cell": {"a": 5.806, "b": 13.053, "c": 22.232}, "sites": [["Tl", "16g", 0.125, 0.125, 0.4456], ["Au", "8a", 0.125, 0.125, 0.125], ["Ta", "8b", 0.125, 0.125, 0.625], ["S", "32h", 0.0911, 0.2712, 0.9359]], "relaxed_in": "r²SCAN+rVV10", "starting_structure": "a calculated one from the Alexandria database"}, "values": {"mean_charges_e": {"Tl": 0.66, "Au": 0.05, "Ta": 1.99, "S": -0.84}, "mean_basin_volumes_Å3": {"Tl": 30.5, "Au": 24.0, "Ta": 13.4, "S": 28.1}}, "ground_state": {"method": "r²SCAN+rVV10", "program": "our DFT code", "energy_above_hull_meV_per_atom": 64, "magnetic_order": "none"}, "run_times": {"this_property": ["Our DFT code, r²SCAN+rVV10 single point with Bader charges (16 atoms, 120 k-points): 18 s on 16 vCPUs (Intel Xeon)."]}}